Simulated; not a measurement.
{"material": "amorphous Si₀.₇Al₀.₃N₁.₂₃ on GaN", "family": "amorphous insulators on GaN and silicon carbide", "design": {"channel": "GaN", "host": "Si", "guest": "Al", "share": 0.3, "nitrogen": 1}, "what": "one cell of amorphous Si₀.₇Al₀.₃N₁.₂₃", "formula": "Al18N74Si42", "method": "Quenched from the melt with the learned potential PET-MAD, which also gave the vibrations, and relaxed with its cell in r²SCAN (our DFT code). The gap with vibrations is from one snapshot, so its difference from the gap at rest is noisy. A gap is at Γ. It passes over one filled level for every 20 anions, and up to as many empty ones that are spread over fewer than ten atoms. The optical permittivity is from r²SCAN in VASP.", "check_against_measurements": {"summary": "Barriers for holes were compared with 18 photoemission values from three groups, mostly of simple oxides on GaN. A change of insulator within one group's values was 0.63 eV off, against 1.03 eV for predicting no change, but among the metal oxides alone it was hardly better than predicting no change. Barriers for electrons failed the same check (1.6 eV off, no better than no change), and oxynitrides, the interface's own dipole and the other properties are unchecked.", "properties": {"barrier for holes": {"bar": "missed, with an error in a change of 0.63 eV, where 0.5 was allowed and predicting no change gives 1.03", "least_change_taken_as_resolved": "0.65 eV"}}, "failed": {"barrier for electrons": "an error in a change of 1.63 eV, against a bar of 0.50 and 1.60 for predicting no change"}}, "known_limit": "Against 12 measured cases on GaN and SiC, ten of this method's conduction edges were within about 0.8 eV, as often high as low. MgO's was about 3 eV too low, and that of an oxide of Al and Ti 1.5 eV too high. So a change in the barrier for electrons between insulators was no better than predicting none.", "caveats": ["By our own rule, a cell is partly crystallised if its cations' strongest Bragg peak is over half a perfect crystal's. Glassy ones have 0.15 to 0.4 of it, and some lie between.", "The hybrid's gaps of these glasses can miss those of real films by about 2 eV either way. Silica's is 9.9 eV against a measured 8.9 (Afanas'ev and Stesmans, 2000), and MgO's barriers on GaN are 2.3 eV for holes and 0.1 for electrons, against a measured 1.2 and 2.8 (Supardan and colleagues, 2019)."], "quench_ps": 14.1, "partly_crystallised": false, "density_g_cm3": 2.825, "optical_permittivity_zz": 4.005, "gap_ev": {"r2scan": 2.422, "hse06": 4.085, "dielectric_dependent_pbe0": 3.959, "dielectric_dependent_pbe0_with_vibrations": 4.731}, "cations": {"Al": {"anions_around": 4.111, "median_bond_angstrom": 1.892}, "Si": {"anions_around": 3.929, "median_bond_angstrom": 1.733}}, "largest_force_left_ev_angstrom": 0.044, "structure_from_learned_potential": {"lattice_angstrom": [[11.684, 0.0, 0.0], [0.0, 11.684, 0.0], [0.0, 0.0, 11.684]], "sites_fractional": [["N", 0.943, 0.4142, 0.5687], ["Si", 0.8719, 0.7506, 0.9325], ["N", 0.7934, 0.0035, 0.7841], ["N", 0.1204, 0.5169, 0.4306], ["Si", 0.2999, 0.4533, 0.0082], ["N", 0.2892, 0.9911, 0.7526], ["Al", 0.6346, 0.4343, 0.3749], ["Si", 0.8131, 0.9858, 0.4893], ["Si", 0.7781, 0.5867, 0.2822], ["N", 0.2323, 0.8072, 0.1679], ["Si", 0.4159, 0.2616, 0.5985], ["N", 0.7574, 0.3772, 0.98], ["N", 0.5346, 0.0298, 0.7752], ["N", 0.6982, 0.4769, 0.2281], ["Si", 0.1074, 0.4438, 0.796], ["N", 0.7915, 0.6471, 0.6672], ["Si", 0.0365, 0.5141, 0.3122], ["Si", 0.2252, 0.6518, 0.1833], ["Si", 0.4837, 0.6763, 0.6945], ["N", 0.0726, 0.3903, 0.2318], ["Al", 0.1817, 0.7169, 0.6642], ["N", 0.6901, 0.9205, 0.425], ["Al", 0.0932, 0.8125, 0.2804], ["N", 0.8291, 0.6815, 0.1801], ["Si", 0.7411, 0.2478, 0.9078], ["N", 0.2775, 0.5628, 0.0893], ["N", 0.2741, 0.6456, 0.5541], ["N", 0.8485, 0.288, 0.1804], ["Al", 0.5104, 0.2821, 0.9865], ["N", 0.9586, 0.8614, 0.2033], ["N", 0.724, 0.935, 0.1763], ["N", 0.5597, 0.2255, 0.6093], ["Al", 0.0186, 0.1861, 0.8391], ["Si", 0.0982, 0.2286, 0.6403], ["N", 0.4929, 0.7882, 0.357], ["Si", 0.7099, 0.6269, 0.5397], ["N", 0.8562, 0.0444, 0.3484], ["Si", 0.3411, 0.1505, 0.1089], ["Si", 0.2365, 0.9125, 0.0582], ["N", 0.4294, 0.4166, 0.9519], ["Al", 0.849, 0.5038, 0.9432], ["Si", 0.0221, 0.8045, 0.5428], ["N", 0.7739, 0.3091, 0.4201], ["Si", 0.5629, 0.8561, 0.4672], ["Al", 0.8994, 0.1796, 0.0753], ["Si", 0.7172, 0.3705, 0.1277], ["N", 0.6042, 0.2449, 0.8585], ["N", 0.1422, 0.2931, 0.5244], ["N", 0.2539, 0.292, 0.0954], ["N", 0.8472, 0.8788, 0.0133], ["N", 0.3877, 0.2227, 0.7378], ["Al", 0.803, 0.1261, 0.6993], ["N", 0.3162, 0.9661, 0.3507], ["N", 0.1842, 0.1857, 0.3076], ["N", 0.6877, 0.8207, 0.7593], ["Si", 0.6599, 0.9505, 0.8171], ["N", 0.9599, 0.5106, 0.8026], ["Si", 0.2018, 0.3165, 0.2341], ["Si", 0.1915, 0.6493, 0.4343], ["Si", 0.7361, 0.9917, 0.032], ["Si", 0.9669, 0.3712, 0.1305], ["Si", 0.8219, 0.8238, 0.1621], ["N", 0.5788, 0.6123, 0.7895], ["Si", 0.9875, 0.9305, 0.066], ["N", 0.0527, 0.3115, 0.7484], ["N", 0.6571, 0.138, 0.3107], ["N", 0.0086, 0.28, 0.0175], ["N", 0.969, 0.0591, 0.1322], ["N", 0.5957, 0.2876, 0.1259], ["N", 0.7104, 0.484, 0.5179], ["N", 0.0865, 0.7543, 0.4227], ["N", 0.2932, 0.3641, 0.3393], ["Al", 0.8361, 0.8688, 0.7105], ["Si", 0.9699, 0.0005, 0.2655], ["N", 0.4258, 0.1545, 0.2209], ["N", 0.0955, 0.9721, 0.3232], ["Si", 0.2103, 0.044, 0.2769], ["N", 0.621, 0.9495, 0.9604], ["Al", 0.3038, 0.1376, 0.8415], ["N", 0.1043, 0.9087, 0.9859], ["N", 0.7776, 0.129, 0.9966], ["N", 0.8967, 0.8867, 0.5584], ["N", 0.2465, 0.0394, 0.1324], ["N", 0.0698, 0.0985, 0.6876], ["N", 0.8944, 0.5179, 0.3532], ["N", 0.163, 0.1676, 0.8997], ["N", 0.1688, 0.4801, 0.6675], ["N", 0.8449, 0.2466, 0.793], ["Si", 0.2447, 0.2503, 0.4242], ["N", 0.5708, 0.7076, 0.5557], ["Si", 0.4191, 0.4086, 0.4009], ["N", 0.0721, 0.6305, 0.2195], ["Si", 0.9313, 0.6434, 0.7189], ["Al", 0.4794, 0.502, 0.8341], ["Si", 0.7023, 0.6799, 0.7897], ["N", 0.3492, 0.8974, 0.9605], ["N", 0.2781, 0.6663, 0.3198], ["N", 0.477, 0.9602, 0.5295], ["Al", 0.0815, 0.7778, 0.8976], ["N", 0.4235, 0.804, 0.7351], ["N", 0.1365, 0.8698, 0.6137], ["N", 0.3729, 0.3951, 0.5464], ["N", 0.6986, 0.661, 0.3874], ["N", 0.7693, 0.1074, 0.5542], ["Si", 0.3864, 0.0364, 0.4486], ["Si", 0.533, 0.1809, 0.7487], ["Al", 0.8075, 0.2086, 0.3125], ["N", 0.4073, 0.1439, 0.975], ["Si", 0.7084, 0.0024, 0.304], ["N", 0.2077, 0.7452, 0.8179], ["Al", 0.3445, 0.8113, 0.3047], ["Al", 0.6602, 0.2144, 0.4865], ["Al", 0.4365, 0.9497, 0.6808], ["N", 0.3439, 0.1664, 0.4976], ["N", 0.9266, 0.498, 0.0798], ["N", 0.777, 0.6445, 0.9113], ["Si", 0.9629, 0.6303, 0.1207], ["Al", 0.475, 0.9999, 0.946], ["Si", 0.0864, 0.4395, 0.5466], ["N", 0.3931, 0.5597, 0.7196], ["Si", 0.8377, 0.4304, 0.4678], ["N", 0.9382, 0.7779, 0.8031], ["Si", 0.3067, 0.515, 0.6165], ["Si", 0.5442, 0.224, 0.2507], ["Si", 0.1625, 0.986, 0.6819], ["N", 0.1841, 0.4149, 0.9168], ["Al", 0.907, 0.378, 0.7171], ["Si", 0.3163, 0.8381, 0.83], ["N", 0.5321, 0.3105, 0.375], ["Si", 0.1521, 0.2826, 0.9841], ["Si", 0.5457, 0.6584, 0.3989], ["N", 0.0293, 0.6776, 0.6225], ["N", 0.9908, 0.7045, 0.0028], ["N", 0.496, 0.5282, 0.3798]]}, "structure_after_r2scan": {"lattice_angstrom": [[11.678, 0.169, 0.148], [0.169, 11.633, 0.119], [0.148, 0.119, 11.694]], "sites_fractional": [["N", 0.9434, 0.4139, 0.5699], ["Si", 0.8709, 0.7514, 0.9327], ["N", 0.7937, 0.006, 0.786], ["N", 0.1198, 0.5179, 0.4303], ["Si", 0.2972, 0.4497, 0.0071], ["N", 0.2885, 0.9895, 0.7512], ["Al", 0.6357, 0.4307, 0.3779], ["Si", 0.8108, 0.9843, 0.4894], ["Si", 0.7777, 0.5845, 0.2815], ["N", 0.2307, 0.8067, 0.1685], ["Si", 0.413, 0.2595, 0.5964], ["N", 0.7569, 0.3793, 0.9779], ["N", 0.5328, 0.0305, 0.7768], ["N", 0.6977, 0.4779, 0.2284], ["Si", 0.1083, 0.4437, 0.7962], ["N", 0.7931, 0.6462, 0.6668], ["Si", 0.0364, 0.5138, 0.3137], ["Si", 0.2261, 0.6504, 0.1823], ["Si", 0.486, 0.6748, 0.6929], ["N", 0.0706, 0.3895, 0.2334], ["Al", 0.1841, 0.7186, 0.6641], ["N", 0.6907, 0.9181, 0.4257], ["Al", 0.0925, 0.8121, 0.2781], ["N", 0.8293, 0.6824, 0.1809], ["Si", 0.7402, 0.2509, 0.905], ["N", 0.2759, 0.5608, 0.0869], ["N", 0.2751, 0.6458, 0.5515], ["N", 0.8453, 0.289, 0.1805], ["Al", 0.5097, 0.2798, 0.9863], ["N", 0.9569, 0.8614, 0.2033], ["N", 0.7219, 0.9377, 0.1775], ["N", 0.5567, 0.2244, 0.6074], ["Al", 0.0188, 0.1873, 0.8428], ["Si", 0.1021, 0.2287, 0.6437], ["N", 0.4924, 0.7886, 0.3581], ["Si", 0.7106, 0.6254, 0.5414], ["N", 0.8534, 0.0435, 0.3471], ["Si", 0.3429, 0.1485, 0.1096], ["Si", 0.236, 0.9135, 0.058], ["N", 0.4283, 0.4147, 0.9505], ["Al", 0.849, 0.5058, 0.9449], ["Si", 0.025, 0.8064, 0.5427], ["N", 0.773, 0.308, 0.4218], ["Si", 0.5627, 0.8536, 0.4668], ["Al", 0.8963, 0.183, 0.0731], ["Si", 0.7141, 0.3724, 0.1267], ["N", 0.6044, 0.2475, 0.8545], ["N", 0.1435, 0.2942, 0.526], ["N", 0.2539, 0.2913, 0.0943], ["N", 0.8478, 0.8806, 0.0142], ["N", 0.3843, 0.2225, 0.7374], ["Al", 0.8096, 0.1275, 0.6973], ["N", 0.3133, 0.9633, 0.3535], ["N", 0.1867, 0.186, 0.3104], ["N", 0.6886, 0.824, 0.7585], ["Si", 0.6609, 0.9534, 0.8178], ["N", 0.9598, 0.5114, 0.8038], ["Si", 0.2023, 0.317, 0.234], ["Si", 0.1931, 0.6475, 0.4334], ["Si", 0.7349, 0.9945, 0.0319], ["Si", 0.9657, 0.3713, 0.134], ["Si", 0.8214, 0.8251, 0.1635], ["N", 0.5808, 0.6115, 0.7895], ["Si", 0.9858, 0.931, 0.0648], ["N", 0.0567, 0.3127, 0.751], ["N", 0.6559, 0.1404, 0.3128], ["N", 0.0083, 0.2823, 0.0205], ["N", 0.9667, 0.0597, 0.1286], ["N", 0.5945, 0.29, 0.1242], ["N", 0.7095, 0.482, 0.5232], ["N", 0.089, 0.7564, 0.4218], ["N", 0.294, 0.3643, 0.3354], ["Al", 0.8372, 0.872, 0.7115], ["Si", 0.9682, 0.0005, 0.2623], ["N", 0.4288, 0.1515, 0.2192], ["N", 0.0924, 0.9726, 0.3198], ["Si", 0.209, 0.0431, 0.2788], ["N", 0.6223, 0.9519, 0.9622], ["Al", 0.303, 0.1347, 0.8423], ["N", 0.1051, 0.9079, 0.9857], ["N", 0.7771, 0.1318, 0.9958], ["N", 0.8972, 0.8871, 0.5594], ["N", 0.2483, 0.0388, 0.1336], ["N", 0.0688, 0.0988, 0.6912], ["N", 0.8933, 0.5156, 0.3544], ["N", 0.1623, 0.1648, 0.9034], ["N", 0.1708, 0.4797, 0.6674], ["N", 0.8481, 0.2474, 0.7913], ["Si", 0.2458, 0.2513, 0.4241], ["N", 0.5715, 0.7073, 0.556], ["Si", 0.417, 0.4113, 0.398], ["N", 0.0718, 0.6309, 0.2194], ["Si", 0.932, 0.6451, 0.7191], ["Al", 0.4821, 0.5004, 0.8334], ["Si", 0.7017, 0.6819, 0.7903], ["N", 0.3486, 0.8973, 0.9578], ["N", 0.2805, 0.6613, 0.3168], ["N", 0.4762, 0.9589, 0.5287], ["Al", 0.0819, 0.7795, 0.8967], ["N", 0.4257, 0.8033, 0.734], ["N", 0.137, 0.8717, 0.6116], ["N", 0.3694, 0.3943, 0.543], ["N", 0.6986, 0.6583, 0.3881], ["N", 0.7669, 0.1047, 0.5561], ["Si", 0.3841, 0.0339, 0.447], ["Si", 0.531, 0.1828, 0.7488], ["Al", 0.805, 0.2081, 0.3125], ["N", 0.4084, 0.143, 0.9747], ["Si", 0.7084, 0.0035, 0.3051], ["N", 0.2096, 0.7465, 0.8162], ["Al", 0.3438, 0.8085, 0.3058], ["Al", 0.6589, 0.2111, 0.4866], ["Al", 0.4403, 0.9509, 0.6814], ["N", 0.3436, 0.1648, 0.498], ["N", 0.9257, 0.4991, 0.0807], ["N", 0.7757, 0.6482, 0.9129], ["Si", 0.9645, 0.6296, 0.1203], ["Al", 0.4742, 0.997, 0.9459], ["Si", 0.0877, 0.4408, 0.5484], ["N", 0.3989, 0.5562, 0.7149], ["Si", 0.8374, 0.4269, 0.4707], ["N", 0.9381, 0.7789, 0.8025], ["Si", 0.3093, 0.515, 0.6162], ["Si", 0.5427, 0.2248, 0.25], ["Si", 0.1633, 0.9852, 0.681], ["N", 0.1831, 0.4145, 0.9173], ["Al", 0.9096, 0.3805, 0.7196], ["Si", 0.3165, 0.8388, 0.8281], ["N", 0.5299, 0.3116, 0.3719], ["Si", 0.1515, 0.2811, 0.9853], ["Si", 0.5466, 0.6574, 0.4002], ["N", 0.0337, 0.679, 0.6245], ["N", 0.991, 0.7037, 0.0006], ["N", 0.4968, 0.5293, 0.3833]]}, "run_times": ["r²SCAN and HSE06 on the channel's crystal in our DFT code (4 atoms): 11 s on 16 vCPUs (Intel Xeon).", "melt, quench and vibrations of the glass with PET-MAD, 6 runs (134 atoms): 1,958 to 2,978 s each on 4 vCPUs (AMD EPYC, Intel Xeon).", "r²SCAN relaxation of the glass in our DFT code, 6 runs (134 atoms): 81 to 222 s each on 16 vCPUs (AMD EPYC, Intel Xeon).", "levels of the glass in our DFT code, once with HSE06 and twice with dielectric-dependent PBE0, 6 runs (134 atoms): 205 to 304 s each on 16 vCPUs (AMD EPYC).", "melt and quench of the insulator on the channel with PET-MAD, 10 runs (317 atoms): 1,089 to 10,343 s each on 16 vCPUs (AMD EPYC, Intel Xeon).", "r²SCAN relaxation of the stack in our DFT code, 10 runs (407 atoms): 292 to 1,102 s each on 16 vCPUs (AMD EPYC, Intel Xeon)."]}